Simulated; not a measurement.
{"series": "dissociative adsorption, as the site's atoms change (reaction: Ga(CH₃)₃(g) → Ga(CH₃)₂* + CH₃*; crystal: Si; face: (001)-2×1; cover of the other sites: H; site: the two atoms of one dimer)", "what_changes": "the site's atoms", "about": "These values are gathered from the members' own records, and the series may have further members that aren't given here. A pair of members is compared in the methods that have both. The methods disagree on it if two put it in opposite orders, each by more than any stated margin, and it's otherwise too close to tell if one is within that margin. Signs are counted likewise. A percentage is null where the mean size is within the margin. Agreement between methods doesn't show that they're right.", "quantities": [{"quantity": "the adsorption energy, in eV", "methods_and_checks": ["Plane-wave PAW DFT on slabs in the DFT code, with no zero-point terms. A learned potential proposed the structures, r²SCAN+rVV10 converged them, and any other method is a single point on those. This sort of step missed our check against measurements. Against 3 measured activation energies of hydrides' and HCl's sticking on Si(001) and Ge(001), with zero-point terms added and the lowest of our mechanisms for each, r²SCAN+rVV10 was off by 0.33 eV on average (98% of their mean size), and too low in each. On the same structures the error was 0.26 eV (77%) in HSE06-D3(BJ), 0.21 eV (62%) in rev-vdW-DF2, 0.19 eV (57%) in RPBE. An apparent activation energy of sticking is only a rough measure of the saddle's energy from the gas. RPBE has no dispersion term, so can put a state that dispersion binds, as it does a large adsorbed molecule, far too high. The methods' agreement is therefore also counted without it. A value “on a cluster” is a hybrid's on the slab, corrected to the named method on a cluster that is cut from it, and so isn't independent of that hybrid's."], "members": [{"member": "at the two atoms of one dimer (bare Ge and bare Ge)", "r²SCAN+rVV10": -0.69, "HSE06-D3(BJ)": -0.77, "rev-vdW-DF2": -0.59, "RPBE": 0.07, "ωB97M-V on a cluster": -0.7}, {"member": "at the two atoms of one dimer (bare Si and bare Ge)", "r²SCAN+rVV10": -0.72, "HSE06-D3(BJ)": -0.79, "rev-vdW-DF2": -0.62, "RPBE": 0.22, "ωB97M-V on a cluster": -0.72}], "agreement": {"margin": 0.03, "all methods but RPBE and ωB97M-V on a cluster": {"on_each_member's_sign": {"agree": 2, "disagree": 0}, "on_each_pair's_order": {"agree": 0, "disagree": 0, "too_close_to_tell": 1}}, "all methods": {"on_each_member's_sign": {"agree": 0, "disagree": 2}, "on_each_pair's_order": {"agree": 0, "disagree": 0, "too_close_to_tell": 1}}, "HSE06-D3(BJ) against r²SCAN+rVV10": {"on_each_member's_sign": {"agree": 2, "disagree": 0}, "on_each_pair's_order": {"agree": 0, "disagree": 0, "too_close_to_tell": 1}, "mean_difference": -0.075, "mean_absolute_difference_as_percent_of_the_mean_size": 10.6, "mean_absolute_difference_in_changes_between_members_as_percent_of_their_mean_size": 33.3}, "rev-vdW-DF2 against r²SCAN+rVV10": {"on_each_member's_sign": {"agree": 2, "disagree": 0}, "on_each_pair's_order": {"agree": 0, "disagree": 0, "too_close_to_tell": 1}, "mean_difference": 0.1, "mean_absolute_difference_as_percent_of_the_mean_size": 14.2, "mean_absolute_difference_in_changes_between_members_as_percent_of_their_mean_size": 0.0}, "RPBE against r²SCAN+rVV10": {"on_each_member's_sign": {"agree": 0, "disagree": 2}, "on_each_pair's_order": {"agree": 0, "disagree": 0, "too_close_to_tell": 1}, "mean_difference": 0.85, "mean_absolute_difference_as_percent_of_the_mean_size": 120.6, "mean_absolute_difference_in_changes_between_members_as_percent_of_their_mean_size": 600.0}, "ωB97M-V on a cluster against r²SCAN+rVV10": {"on_each_member's_sign": {"agree": 2, "disagree": 0}, "on_each_pair's_order": {"agree": 0, "disagree": 0, "too_close_to_tell": 1}, "mean_difference": -0.005, "mean_absolute_difference_as_percent_of_the_mean_size": 0.7, "mean_absolute_difference_in_changes_between_members_as_percent_of_their_mean_size": 33.3}}}, {"quantity": "the reaction energy, in eV", "methods_and_checks": ["Plane-wave PAW DFT on slabs in the DFT code, with no zero-point terms. A learned potential proposed the structures, r²SCAN+rVV10 converged them, and any other method is a single point on those. This sort of step missed our check against measurements. Against 3 measured activation energies of hydrides' and HCl's sticking on Si(001) and Ge(001), with zero-point terms added and the lowest of our mechanisms for each, r²SCAN+rVV10 was off by 0.33 eV on average (98% of their mean size), and too low in each. On the same structures the error was 0.26 eV (77%) in HSE06-D3(BJ), 0.21 eV (62%) in rev-vdW-DF2, 0.19 eV (57%) in RPBE. An apparent activation energy of sticking is only a rough measure of the saddle's energy from the gas. RPBE has no dispersion term, so can put a state that dispersion binds, as it does a large adsorbed molecule, far too high. The methods' agreement is therefore also counted without it. A value “on a cluster” is a hybrid's on the slab, corrected to the named method on a cluster that is cut from it, and so isn't independent of that hybrid's."], "members": [{"member": "at the two atoms of one dimer (bare Ge and bare Ge)", "r²SCAN+rVV10": -2.31, "HSE06-D3(BJ)": -2.46, "rev-vdW-DF2": -2.03, "RPBE": -1.34, "ωB97M-V on a cluster": -2.4}, {"member": "at the two atoms of one dimer (bare Si and bare Ge)", "r²SCAN+rVV10": -2.75, "HSE06-D3(BJ)": -2.88, "rev-vdW-DF2": -2.49, "RPBE": -1.8, "ωB97M-V on a cluster": -2.84}, {"member": "at the two atoms of one dimer (bare Si and bare Si)", "r²SCAN+rVV10": -2.93, "HSE06-D3(BJ)": -3.06, "rev-vdW-DF2": -2.73, "RPBE": -2.05, "ωB97M-V on a cluster": -3.0}], "agreement": {"margin": 0.03, "all methods but RPBE and ωB97M-V on a cluster": {"on_each_member's_sign": {"agree": 3, "disagree": 0}, "on_each_pair's_order": {"agree": 3, "disagree": 0}}, "all methods": {"on_each_member's_sign": {"agree": 3, "disagree": 0}, "on_each_pair's_order": {"agree": 3, "disagree": 0}}, "HSE06-D3(BJ) against r²SCAN+rVV10": {"on_each_member's_sign": {"agree": 3, "disagree": 0}, "on_each_pair's_order": {"agree": 3, "disagree": 0}, "mean_difference": -0.137, "mean_absolute_difference_as_percent_of_the_mean_size": 5.1, "mean_absolute_difference_in_changes_between_members_as_percent_of_their_mean_size": 3.2}, "rev-vdW-DF2 against r²SCAN+rVV10": {"on_each_member's_sign": {"agree": 3, "disagree": 0}, "on_each_pair's_order": {"agree": 3, "disagree": 0}, "mean_difference": 0.247, "mean_absolute_difference_as_percent_of_the_mean_size": 9.3, "mean_absolute_difference_in_changes_between_members_as_percent_of_their_mean_size": 12.9}, "RPBE against r²SCAN+rVV10": {"on_each_member's_sign": {"agree": 3, "disagree": 0}, "on_each_pair's_order": {"agree": 3, "disagree": 0}, "mean_difference": 0.933, "mean_absolute_difference_as_percent_of_the_mean_size": 35.0, "mean_absolute_difference_in_changes_between_members_as_percent_of_their_mean_size": 14.5}, "ωB97M-V on a cluster against r²SCAN+rVV10": {"on_each_member's_sign": {"agree": 3, "disagree": 0}, "on_each_pair's_order": {"agree": 3, "disagree": 0}, "mean_difference": -0.0833, "mean_absolute_difference_as_percent_of_the_mean_size": 3.1, "mean_absolute_difference_in_changes_between_members_as_percent_of_their_mean_size": 3.2}}}]}